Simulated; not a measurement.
{"material": "amorphous SiO₂/largely crystalline HfO₂ with an oxide layer of 75% Sc and 25% V", "family": "dipole layers between amorphous silica and largely crystalline hafnia", "design": {"dopant": "V", "codopant": "Sc", "share": 75}, "added_cations_1e14_per_cm2": {"Sc": 5.44, "V": 1.81}, "method": "Learned potentials made this structure. NEP89 quenched the two films, and PET-MAD relaxed them, and then, with every mass set to 25 u, melted the middle of the stack at 5000 K, held it at 3200 K for 4.5 ps, cooled it to 1400 K in 9 ps and then to 100 K, and relaxed it. r²SCAN at 500 eV (PAW, Γ point, dipole correction) then relaxed it for up to 12 steps, towards 0.12 eV/Å. Atoms tagged 0 stayed where the potentials put them, and those tagged 2 moved as one body. The undoped stacks' and crystalline oxides' values were calculated beforehand in the DFT code, with the same PAW files. A threshold shift is the vacuum step of a blank, which is the same stack with a layer of HfO₂, less this stack's.", "check_against_measurements": "This method missed its check: for six elements, differences between mean shifts were 0.32 V off, where 0.25 was allowed and predicting no change gives 0.44. That supports a large change's direction, and not its size. The other quantities are unchecked. Measured with Sc alone, in other stacks: −0.05 V for a whole film of its oxide, with fixed charge taken out (Adachi et al., ECS Transactions 11(4), 157, 2007). No measured shift was compared for V.", "limits": "There is no silicon channel, gate metal or fixed charge, and the layer was put at the interface by hand. The potentials have no explicit long-range electrostatics. PET-MAD's energies favour large dipoles more than r²SCAN's do, so it probably exaggerates differences between layers. The slab's free faces can set its gap. The melt's height is fixed by an assumed volume for each oxide, which the added thickness mostly repeats.", "note": "This is one small glass. Its step scatters from glass to glass by 0.6 to 1.2 V, depending on the layer, so only the mean of many is a prediction. A state's shares are as the DFT code divides it among the atoms, and another division would give other shares.", "zero_of_the_shifts": "The blank only adds HfO₂ to HfO₂, which should shift nothing, yet its vacuum step lies 0.26 ± 0.05 V from that of the stack with no layer, for an unknown cause. So the zero of these shifts is unsure by about that much, and those from the blank were mostly more negative than the measured ones. This layer's mean shift is negative from the blank and positive from the stack with no layer, so the calculation doesn't show which way it moves a threshold.", "threshold_shift_of_all_cells_V": {"mean": -0.195, "standard_error": 0.083, "cells": 126, "mean_from_the_stack_with_no_layer": 0.074}, "r2SCAN": {"vacuum_step_hafnia_less_silica_eV": -1.167, "slab_gap_eV": 2.459, "highest_filled_state_shares": {"Si": 0.0, "O": 0.95, "Hf": 0.05, "Sc": 0.0, "V": 0.0}, "lowest_empty_state_shares": {"Si": 0.01, "O": 0.29, "Hf": 0.02, "Sc": 0.0, "V": 0.68}, "threshold_shift_V": -0.312, "largest_force_left_eV_per_angstrom": 0.115, "dopants": {"Sc": {"effective_coordination_number": 5.22, "oxygen_bond_angstrom": 2.109, "share_of_its_oxygens_on_Si": 0.36, "share_of_its_oxygens_on_Hf": 0.79}, "V": {"effective_coordination_number": 3.87, "oxygen_bond_angstrom": 1.706, "share_of_its_oxygens_on_Si": 0.25, "share_of_its_oxygens_on_Hf": 0.62}}, "Si_O_Si_bridges": 40, "oxygens_on_one_Si": 16, "O_O_bonds": 0}, "structure_from_the_learned_potentials": {"cell_angstrom": [10.5, 10.5, 29.0], "elements": "Si O Si O O O O O O Si O O Si O O O Si O O O Si O O O Si O O O O O Si O Si Si Si Si Si Si O O O O O Si Si O O O Si O O Si O Si Si O O Si O Si O O O O Si O O O O O Si O O Hf O O O O O O O O Hf Hf O Hf O O Hf O O O O O O O O O Hf Hf Hf Hf Hf Hf Hf O Hf O O O O O Hf Hf Hf Hf O O O Hf O O O Hf O O O Hf O O O O O Hf Hf O O O O Hf O Hf O O O O Sc Sc Sc O O V Sc O O O Sc V O Sc O O O O O O", "tags": "0010100110000100011111110000010100001110001101101101011001100100011011102112212211121121212121122212121112211112112122112222112222121221121212211111111111111111111111", "positions_angstrom": [[4.132, 8.754, 5.904], [2.688, 8.373, 5.202], [0.896, 0.33, 13.604], [7.721, 10.191, 6.265], [6.946, 8.529, 12.37], [3.812, 10.216, 6.511], [1.936, 1.716, 6.022], [4.357, 2.346, 10.245], [4.021, 5.753, 15.752], [5.612, 3.394, 6.615], [0.353, 2.418, 8.112], [10.269, 0.332, 6.618], [8.254, 7.881, 8.439], [9.227, 2.831, 10.331], [8.756, 3.938, 7.874], [3.432, 5.638, 8.322], [9.342, 2.672, 8.705], [1.91, 2.021, 10.723], [3.438, 5.267, 11.152], [6.85, 1.978, 10.318], [4.062, 9.057, 10.77], [5.905, 4.34, 10.674], [7.692, 2.664, 12.793], [1.381, 6.126, 9.841], [0.407, 1.832, 6.573], [3.043, 1.366, 8.291], [9.001, 9.326, 8.422], [4.945, 4.82, 6.192], [0.233, 7.231, 5.523], [3.278, 10.394, 10.385], [9.237, 6.753, 5.962], [3.282, 7.887, 9.938], [8.638, 3.799, 6.247], [2.546, 6.866, 8.947], [3.883, 5.871, 6.767], [1.753, 7.31, 6.049], [1.862, 5.558, 11.273], [6.979, 1.938, 14.118], [4.12, 8.935, 12.375], [9.83, 2.774, 5.746], [2.514, 5.866, 5.872], [5.71, 3.415, 8.22], [0.897, 1.904, 13.107], [1.864, 2.822, 12.119], [7.04, 8.724, 6.046], [3.015, 1.695, 16.835], [1.3, 9.521, 12.765], [8.46, 1.379, 8.227], [5.732, 3.013, 9.795], [8.735, 0.555, 11.603], [4.424, 7.41, 6.792], [6.566, 8.02, 10.869], [5.634, 8.903, 5.241], [5.014, 5.382, 11.505], [8.139, 2.029, 11.304], [9.16, 6.843, 7.585], [8.917, 5.226, 5.534], [3.138, 1.389, 9.88], [7.849, 7.57, 9.97], [3.354, 1.25, 6.723], [6.888, 8.104, 7.567], [1.121, 4.233, 11.815], [7.098, 3.296, 5.95], [4.581, 2.198, 6.211], [8.854, 0.055, 7.377], [5.015, 7.288, 17.735], [10.222, 3.792, 15.747], [1.863, 7.658, 7.669], [5.14, 5.222, 13.095], [5.592, 6.778, 11.045], [4.453, 7.266, 16.192], [8.114, 7.74, 5.299], [9.184, 1.547, 23.744], [8.983, 10.384, 19.69], [8.256, 5.119, 20.114], [6.376, 1.544, 23.794], [9.185, 5.049, 23.742], [0.156, 0.834, 19.62], [1.446, 3.296, 21.983], [3.941, 8.545, 23.745], [7.877, 8.584, 20.118], [7.895, 7.458, 17.801], [9.044, 7.594, 16.112], [10.48, 10.294, 23.371], [5.242, 8.668, 19.869], [4.196, 3.494, 19.677], [3.936, 1.552, 23.74], [3.019, 5.058, 20.09], [7.813, 1.546, 22.271], [8.02, 10.278, 17.909], [3.977, 6.795, 21.785], [3.039, 1.584, 19.933], [9.191, 8.547, 23.745], [9.579, 8.139, 12.376], [0.211, 1.272, 16.834], [3.933, 5.049, 23.746], [6.374, 5.045, 23.796], [3.97, 3.302, 21.785], [4.202, 4.114, 14.362], [5.23, 6.796, 23.371], [8.385, 9.764, 13.052], [2.564, 5.047, 22.269], [7.32, 3.406, 19.47], [8.911, 6.911, 19.506], [2.545, 4.836, 17.183], [6.696, 3.296, 21.982], [10.482, 6.796, 23.367], [3.218, 3.058, 12.965], [5.656, 2.765, 14.778], [7.941, 1.554, 20.163], [8.391, 5.682, 15.593], [9.222, 3.295, 21.788], [1.325, 8.276, 18.246], [3.868, 10.09, 19.645], [7.812, 5.046, 22.271], [1.452, 1.596, 18.432], [9.224, 10.294, 21.787], [1.126, 5.046, 23.792], [0.194, 7.464, 14.649], [3.209, 10.222, 16.208], [1.125, 1.545, 23.798], [6.382, 8.547, 23.797], [6.699, 10.295, 21.979], [5.225, 3.296, 23.369], [6.7, 0.431, 13.48], [8.195, 9.056, 15.098], [6.7, 6.797, 21.984], [5.232, 10.294, 23.369], [1.449, 10.296, 21.983], [3.975, 10.293, 21.788], [2.692, 8.457, 20.043], [9.225, 6.797, 21.785], [10.43, 8.829, 16.893], [2.568, 8.547, 22.271], [2.562, 1.546, 22.272], [2.369, 6.599, 18.115], [10.398, 8.268, 19.575], [1.452, 6.798, 21.977], [2.278, 10.082, 18.164], [10.476, 3.295, 23.371], [5.511, 7.889, 15.174], [7.817, 8.546, 22.272], [1.132, 8.544, 23.794], [5.744, 4.662, 19.854], [5.731, 2.263, 18.801], [8.137, 3.714, 17.676], [9.048, 0.271, 16.211], [6.429, 8.823, 18.295], [1.229, 2.404, 15.51], [2.356, 4.009, 15.328], [9.989, 5.985, 17.654], [9.2, 4.692, 16.699], [5.119, 1.836, 16.944], [4.865, 10.377, 17.857], [1.346, 3.532, 18.056], [7.85, 1.676, 15.448], [5.393, 9.305, 13.822], [0.558, 7.907, 13.089], [3.089, 8.232, 16.167], [4.053, 6.842, 19.643], [5.607, 9.142, 10.188], [1.932, 0.46, 14.823], [4.814, 0.183, 15.283], [1.58, 6.699, 12.401], [9.912, 0.156, 14.191], [4.149, 3.844, 17.636]]}, "structure_after_r2SCAN": {"cell_angstrom": [10.5, 10.5, 29.0], "elements": "Si O Si O O O O O O Si O O Si O O O Si O O O Si O O O Si O O O O O Si O Si Si Si Si Si Si O O O O O Si Si O O O Si O O Si O Si Si O O Si O Si O O O O Si O O O O O Si O O Hf O O O O O O O O Hf Hf O Hf O O Hf O O O O O O O O O Hf Hf Hf Hf Hf Hf Hf O Hf O O O O O Hf Hf Hf Hf O O O Hf O O O Hf O O O Hf O O O O O Hf Hf O O O O Hf O Hf O O O O Sc Sc Sc O O V Sc O O O Sc V O Sc O O O O O O", "tags": "0010100110000100011111110000010100001110001101101101011001100100011011102112212211121121212121122212121112211112112122112222112222121221121212211111111111111111111111", "positions_angstrom": [[4.132, 8.754, 5.904], [2.688, 8.373, 5.202], [0.984, 0.25, 13.488], [7.721, 10.191, 6.265], [7.006, 8.433, 12.318], [3.812, 10.216, 6.511], [1.936, 1.716, 6.022], [4.404, 2.301, 10.24], [4.11, 5.641, 15.665], [5.612, 3.394, 6.615], [0.353, 2.418, 8.112], [10.269, 0.332, 6.618], [8.254, 7.881, 8.439], [9.253, 2.842, 10.322], [8.756, 3.938, 7.874], [3.432, 5.638, 8.322], [9.342, 2.672, 8.705], [1.929, 2.001, 10.681], [3.478, 5.15, 11.054], [6.893, 1.93, 10.296], [4.088, 9.033, 10.763], [5.975, 4.289, 10.665], [7.783, 2.607, 12.757], [1.39, 6.105, 9.833], [0.407, 1.832, 6.573], [3.043, 1.366, 8.291], [9.001, 9.326, 8.422], [4.945, 4.82, 6.192], [0.233, 7.231, 5.523], [3.316, 10.379, 10.393], [9.237, 6.753, 5.962], [3.285, 7.88, 9.935], [8.638, 3.799, 6.247], [2.546, 6.866, 8.947], [3.883, 5.871, 6.767], [1.753, 7.31, 6.049], [1.918, 5.494, 11.231], [7.068, 1.837, 14.046], [4.173, 8.872, 12.361], [9.83, 2.774, 5.746], [2.514, 5.866, 5.872], [5.71, 3.415, 8.22], [0.959, 1.847, 13.068], [1.901, 2.785, 12.084], [7.04, 8.724, 6.046], [3.124, 1.555, 16.697], [1.363, 9.49, 12.57], [8.46, 1.379, 8.227], [5.773, 2.968, 9.782], [8.816, 0.512, 11.508], [4.424, 7.41, 6.792], [6.566, 7.956, 10.828], [5.634, 8.903, 5.241], [5.038, 5.32, 11.452], [8.194, 1.988, 11.266], [9.16, 6.843, 7.585], [8.917, 5.226, 5.534], [3.173, 1.366, 9.872], [7.859, 7.517, 9.95], [3.354, 1.25, 6.723], [6.888, 8.104, 7.567], [1.151, 4.194, 11.799], [7.098, 3.296, 5.95], [4.581, 2.198, 6.211], [8.854, 0.055, 7.377], [5.109, 7.128, 17.629], [10.266, 3.616, 15.544], [1.863, 7.658, 7.669], [5.151, 5.18, 13.044], [5.573, 6.729, 10.974], [4.516, 7.151, 16.104], [8.114, 7.74, 5.299], [9.356, 1.381, 23.568], [9.131, 10.196, 19.526], [8.427, 4.954, 19.938], [6.548, 1.379, 23.618], [9.357, 4.884, 23.565], [0.311, 0.627, 19.473], [1.618, 3.13, 21.806], [4.113, 8.38, 23.569], [8.018, 8.403, 19.946], [8.007, 7.306, 17.624], [9.123, 7.478, 15.928], [10.652, 10.128, 23.194], [5.383, 8.542, 19.72], [4.392, 3.317, 19.52], [4.108, 1.386, 23.564], [3.187, 4.878, 19.877], [7.985, 1.381, 22.095], [8.128, 10.108, 17.764], [4.149, 6.629, 21.609], [3.179, 1.435, 19.774], [9.363, 8.382, 23.568], [9.681, 8.057, 12.169], [0.32, 1.121, 16.703], [4.105, 4.884, 23.569], [6.546, 4.879, 23.619], [4.142, 3.137, 21.609], [4.274, 4.026, 14.303], [5.402, 6.63, 23.195], [8.49, 9.669, 12.91], [2.736, 4.881, 22.093], [7.496, 3.244, 19.303], [9.057, 6.749, 19.313], [2.664, 4.685, 17.119], [6.868, 3.131, 21.805], [10.654, 6.63, 23.19], [3.272, 2.992, 12.905], [5.745, 2.674, 14.677], [8.114, 1.385, 19.987], [8.488, 5.577, 15.386], [9.394, 3.129, 21.611], [1.458, 8.157, 18.059], [4.008, 9.947, 19.476], [7.984, 4.881, 22.094], [1.569, 1.447, 18.291], [9.396, 10.129, 21.611], [1.298, 4.881, 23.616], [0.274, 7.464, 14.479], [3.332, 10.108, 16.064], [1.297, 1.379, 23.622], [6.554, 8.382, 23.62], [6.871, 10.129, 21.802], [5.397, 3.131, 23.192], [6.819, 0.351, 13.358], [8.259, 8.953, 14.945], [6.872, 6.632, 21.808], [5.404, 10.129, 23.193], [1.621, 10.131, 21.806], [4.147, 10.127, 21.612], [2.829, 8.321, 19.871], [9.397, 6.632, 21.608], [10.497, 8.703, 16.742], [2.74, 8.382, 22.095], [2.734, 1.381, 22.095], [2.456, 6.459, 18.005], [10.527, 8.12, 19.383], [1.624, 6.632, 21.8], [2.398, 9.958, 18.006], [10.648, 3.129, 23.195], [5.578, 7.833, 15.129], [7.989, 8.381, 22.096], [1.304, 8.379, 23.618], [5.929, 4.48, 19.707], [5.894, 2.084, 18.649], [8.222, 3.598, 17.482], [9.156, 0.134, 16.093], [6.552, 8.673, 18.127], [1.32, 2.299, 15.407], [2.424, 3.923, 15.255], [10.105, 5.821, 17.443], [9.281, 4.56, 16.489], [5.246, 1.715, 16.787], [4.979, 10.219, 17.676], [1.41, 3.371, 17.873], [7.902, 1.534, 15.386], [5.52, 9.229, 13.745], [0.652, 7.867, 12.917], [3.144, 8.105, 16.102], [4.167, 6.707, 19.488], [5.63, 9.108, 10.171], [2.022, 0.324, 14.702], [4.92, 0.127, 15.137], [1.743, 6.644, 12.367], [10.002, 0.036, 14.066], [4.287, 3.659, 17.474]]}, "run_times": ["melt and quench of 2 cells with the learned potential PET-MAD, 64 runs (166 atoms): 2,687 to 6,491 s each on 4 vCPUs (AMD EPYC, Intel Xeon).", "r²SCAN relaxation, 128 runs (166 atoms): 112 to 1,077 s each on 16 vCPUs (AMD EPYC, Intel Xeon).", "HSE06 single point, 4 runs (166 atoms): 555 to 1,062 s each on 16 vCPUs (AMD EPYC, Intel Xeon)."]}